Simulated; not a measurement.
{"step": "CH2C(C)CH2* → CH2C(C)CH* + H*", "face": "Ru(10-15)", "about": "Part of a network of reactions for the thermal atomic layer deposition of Ru on itself. The slab was cut from the crystal at rev-vdW-DF2's lattice (a = 2.711, c = 4.276 Å), and is 7.2 Å thick, with its lowest 50% of atoms held. It has narrow (0001) terraces, between steps of both close-packed sorts. In rev-vdW-DF2's tests of this slab with Cl, CO and an adatom, a finer k-mesh than the energies' moved an energy of adsorption by up to 0.01 eV (0.6%), a wider cell (where the site was the same) by 0.01 eV (0.6%), and more held layers by 0.13 eV (7.0%), where the percentages are of those energies' mean size.", "method": "Plane-wave PAW DFT in our DFT code. rev-vdW-DF2 made the structures and vibrations, from starts that learned potentials proposed, and r²SCAN+rVV10, optB88-vdW and RPBE are single points on those structures. optB88-vdW is close kin to rev-vdW-DF2, so their agreement shows little, and RPBE has no dispersion, so it binds large fragments too weakly. A star marks what is adsorbed. Each fragment is alone in its cell on a clean face, where a film that grows is crowded and rough. Energies are electronic, with no zero-point energy unless they say so. The slab is Ru80, with its lowest 40 atoms held, in a cell of 1.35 nm² by 22.5 Å, with a dipole correction. Its k-mesh is 2×2 shifted for structures and 3×3 for energies, which are extrapolated from a Gaussian smearing of 0.2 eV. Each energy had a search for lower electronic states. rev-vdW-DF2's also tested for a magnet, and the other methods have spin only where it found one. Wavenumbers are with the slab held still, so by the reduced mass the stretch of a bond to one of its atoms is too low, by up to about half where that atom is much the lighter. Reactants and products are each at their lowest found, and apart, from runs that aren't among those timed here. Atoms count as bonded within 1.22 times the sum of their covalent radii plus 0.1 Å, and hollows of different stacking aren't told apart.", "search": "The learned potential PET-MAD began 18 scans and 40 guesses with the bonds half made, and refined the lowest, which it also tried at 24 other places. Another learned potential climbed from 32 copies of the lowest tops. DFT tried 2 of the lowest paths, and a lower one may exist. Moves between sites and conformers are taken to be faster than the step. One calculator jumped between all these structures, which is the likely cause of any warning on its trajectory's energy.", "known_errors": ["Against 15 barriers of small molecules on Ru, Rh, Ir and NiAl, derived from measurements (three are those of functionals that match molecular beams, one of them RPBE), the mean absolute error was 0.41 eV (46% of the mean size) in rev-vdW-DF2, 0.50 (55%) in r²SCAN+rVV10, 0.35 (39%) in optB88-vdW and 0.16 (18%) in RPBE. On average rev-vdW-DF2 put the 7 from the gas 0.56 eV (77%) too low, the 5 splittings on the surface 0.29 eV (31%) too low and the 3 recombinations 0.28 eV (22%) too high. In rev-vdW-DF2, 29 differences between them of over 0.2 eV (0.87 on average) were 58% off, and 86% had the right sign. So rev-vdW-DF2 missed our pass mark (0.2 eV and 25%, with differences under 50% off and 85% right in sign). RPBE met it. Trends between faces are barely tested. No measured case had a halogen, a precursor or a large ligand, or was on Mo or a silicide.", "A random 162 steps were searched again on PET-MAD alone, about three times as hard and from another seed. In rev-vdW-DF2 its top was over 0.1 eV lower (about 14% of a typical barrier) in 24, and that much higher in 11. Only 10 of the lower ones were converged saddles that lead to the products, and those were at most 0.5 eV lower.", "As a test of the program alone, VASP made r²SCAN+rVV10 single points on the same structures for 1099 steps of smaller fragments without spin. Its barriers differed from our DFT code's by a mean 0.004 eV (0.6% of their mean size), and by at most 0.03."], "outcome": "The top is a saddle that was converged on DFT's forces, with a negative curvature along its mode. DFT relaxations from its two sides gave the structures before and after it. Those could stop at 0.05 eV/Å, so either may be a shelf and no true minimum.", "top_above_the_reactants_eV": {"rev-vdW-DF2": 1.2, "r²SCAN+rVV10": 1.24, "optB88-vdW": 1.28, "RPBE": 1.26, "range": "0.08 eV, 6% of their mean size (0.08 eV without RPBE)"}, "reaction_energy_eV": {"rev-vdW-DF2": 0.58, "r²SCAN+rVV10": 0.55, "optB88-vdW": 0.63, "RPBE": 0.62, "range": "0.08 eV, 13% of their mean size (0.08 eV without RPBE)", "signs": "agree"}, "rates": {"about": "By transition-state theory, at kT/h over the highest in free energy of the top and the two sides, with no tunnelling, diffusion or count of equivalent paths. Where two fragments meet, a constant is per site, and is to be multiplied by both coverages. The adsorbate's atoms vibrate harmonically on a rigid slab, with imaginary modes and those under 50 cm⁻¹ raised to that, which understates the entropy of what is loosely bound.", "°C": [200, 300, 400], "forward": {"rev-vdW-DF2_zero_point_change_to_the_top_eV": -0.16, "rev-vdW-DF2_prefactor_over_the_top_at_300_°C_per_s": "9.8e+12", "log10_rate_constant_per_s": {"rev-vdW-DF2": [1.8, 3.8, 5.3], "r²SCAN+rVV10": [1.4, 3.5, 5.0], "optB88-vdW": [1.0, 3.2, 4.7], "RPBE": [1.2, 3.3, 4.8], "range": [0.8, 0.6, 0.6], "range_without_RPBE": [0.8, 0.6, 0.6]}}, "backward": {"rev-vdW-DF2_zero_point_change_to_the_top_eV": -0.02, "rev-vdW-DF2_prefactor_over_the_top_at_300_°C_per_s": "8.1e+12", "log10_rate_constant_per_s": {"rev-vdW-DF2": [6.4, 7.6, 8.4], "r²SCAN+rVV10": [5.7, 7.0, 7.9], "optB88-vdW": [6.1, 7.3, 8.2], "RPBE": [6.2, 7.4, 8.2], "range": [0.7, 0.6, 0.5], "range_without_RPBE": [0.7, 0.6, 0.5]}}}, "in_rev-vdW-DF2": {"apart": {"CH2C(C)CH2*": "C to 3 Ru; C to 2 Ru; C to 1 Ru (×2)", "CH2C(C)CH*": "C to 3 Ru; C to 1 Ru (×2); C to 2 Ru", "H*": "H to 2 Ru"}, "along_the_path": {"before": {"eV_against_the_top_on_the_structures_mesh": -1.2, "parting_C6–H8_Å": 1.1, "bonded": "C to 3 Ru; C to 2 Ru; C to 1 Ru (×2)"}, "top": {"eV_against_the_top_on_the_structures_mesh": 0.0, "parting_C6–H8_Å": 1.63, "bonded": "C to 3 Ru; C to 1 Ru (×2); C to 2 Ru; H to 1 Ru"}, "after": {"eV_against_the_top_on_the_structures_mesh": -0.53, "parting_C6–H8_Å": 2.52, "bonded": "C to 3 Ru; C to 1 Ru (×2); C to 2 Ru; H to 2 Ru"}}, "at_the_top": {"bonds_to_the_slab_Å": {"C1–Ru(s)": [2.02, 2.06, 2.06], "C2–Ru(s)": [2.2], "C3–Ru(s)": [2.26], "C6–Ru(s)": [2.0, 2.31], "H8–Ru(s)": [1.7]}, "own_bonds_Å": {"C1–C2": 1.47, "C2–C3": 1.44, "C3–H4": 1.09, "C3–H5": 1.09, "C2–C6": 1.45, "C6–H7": 1.1}, "bader_charge_e": -0.89, "bader_charges_e": {"C1": -0.5, "C2": -0.05, "C3": -0.15, "H4": 0.05, "H5": 0.04, "C6": -0.28, "H7": 0.07, "H8": -0.06}, "work_function_eV": {"clean": 4.87, "with_it": 4.63}, "d_band_centre_of_the_bonded_atoms_when_clean_eV": -1.45, "largest_move_of_a_slab_atom_Å": 0.18, "wavenumbers_cm-1": "964i 174 232 257 301 400 447 487 547 589 643 682 796 866 922 960 1088 1247 1249 1405 1676 2994 3021 3085", "structure_Å": "C1 0.00 0.00 -0.01; C2 0.90 -0.30 1.11; C3 1.17 -1.63 1.58; H4 0.47 -2.43 1.32; H5 1.70 -1.74 2.53; C6 1.94 0.64 1.46; H7 2.37 0.64 2.47; H8 1.61 2.22 1.22; Ru(s) 0.22 1.48 -1.43; Ru(s) 0.49 -1.30 -1.53; Ru(s) -1.91 -0.15 -0.63; Ru(s) 2.67 -1.00 0.01; Ru(s) 2.56 1.73 -0.10"}}, "run_times": ["a search for a fragment's poses with the learned potential PET-MAD (88 atoms): 485 s on 16 vCPUs (Intel Xeon).", "a search for a step's saddles with the learned potential PET-MAD (88 atoms): 829 s on 16 vCPUs (AMD EPYC).", "rev-vdW-DF2 search for a saddle and its ends in our DFT code, with the learned potential PET-MAD choosing the steps (88 atoms): 802 s on 16 vCPUs (AMD EPYC).", "rev-vdW-DF2 relaxation of a slab in our DFT code (80 atoms): 45 s on 16 vCPUs (AMD EPYC).", "rev-vdW-DF2 single point on a slab in our DFT code, with a search for lower electronic states, 3 runs (80 to 88 atoms): 29 to 407 s each on 16 vCPUs (AMD EPYC).", "r²SCAN+rVV10 single point on a slab in our DFT code, with a search for lower electronic states, 2 runs (80 to 88 atoms): 156 to 371 s each on 16 vCPUs (AMD EPYC, Intel Xeon).", "optB88-vdW single point on a slab in our DFT code, with a search for lower electronic states, 2 runs (80 to 88 atoms): 54 to 72 s each on 16 vCPUs (AMD EPYC).", "RPBE single point on a slab in our DFT code, with a search for lower electronic states, 2 runs (80 to 88 atoms): 37 to 173 s each on 16 vCPUs (AMD EPYC, Intel Xeon).", "searches for saddles and their ends with a learned potential, and not DFT (88 atoms): 20 s on one shared H100.", "rev-vdW-DF2 force constants of an adsorbate by finite differences in our DFT code, 2 runs (88 atoms): 538 to 2,178 s each on 16 vCPUs (AMD EPYC, Intel Xeon)."]}